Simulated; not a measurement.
{"formula": "Ni2PtAu", "space_group": "P4/nmm", "property": "electric field gradients and quadrupole couplings", "method": {"name": "r²SCAN", "program": "our DFT code", "known_error": "These runs use our DFT code's usual PAW data, as the ground state did."}, "notes": ["The gradients are for atoms at rest. Vzz is the tensor's principal value of largest size. A coupling is the size of eQVzz/h, for the isotope's tabulated quadrupole moment Q (Stone, IAEA, INDC(NDS)-0833, 2021). A site's number counts its element's sites in the structure's order.", "Spin–orbit coupling is left out, which can move the gradients at and beside Pt and Au. In our tests it moved some heavy elements' by next to nothing, and Bi's in Bi₂Se₃ by over half.", "We haven't compared a gradient at Pt with measurement, so the known error doesn't cover it.", "The gradients are those of the magnetic state, whose order, uneven filling of the orbitals or slight distortion can give a site a gradient or an asymmetry that the structure's symmetry forbids. Where it makes a site's atoms differ, the largest is given. An NQR line leaves out the hyperfine field of that order, which would split it.", "The remaining notes are on the crystal's structure and ground state.", "r²SCAN can give a metal moments that are too large, or that the real one lacks, and can choose the wrong order."], "caution": "Some of these results are doubtful; see the notes after them.", "values": {"sites": {"Ni1": {"Vzz_1e21_V_per_m2": 1.4, "asymmetry": 0.0, "isotope": "61Ni", "quadrupole_coupling_size_MHz": 5.5, "highest_NQR_line_MHz": 2.75}, "Ni2": {"Vzz_1e21_V_per_m2": 2.97, "asymmetry": 0.0, "isotope": "61Ni", "quadrupole_coupling_size_MHz": 11.6, "highest_NQR_line_MHz": 5.81}, "Pt": {"Vzz_1e21_V_per_m2": 3.33, "asymmetry": 0.0}, "Au": {"Vzz_1e21_V_per_m2": 6.53, "asymmetry": 0.0, "Vzz_axis": "along c", "isotope": "197Au", "quadrupole_coupling_size_MHz": 86.4, "highest_NQR_line_MHz": 43.2}}}, "structure": {"origin_choice": 2, "cell": {"a": 2.744, "c": 14.43}, "sites": [["Ni", "2c", 0.25, 0.25, 0.0503], ["Ni", "2c", 0.25, 0.25, 0.2913], ["Pt", "2c", 0.25, 0.25, 0.8282], ["Au", "2c", 0.25, 0.25, 0.5796]], "relaxed_in": "r²SCAN", "starting_structure": "a calculated one from the Alexandria database"}, "ground_state": {"method": "r²SCAN", "program": "our DFT code", "energy_above_hull_meV_per_atom": 66, "magnetic_order": "ferromagnetic", "kind_of_order_is_decided_in_this_method": false}, "notes_on_the_results": {"notes": ["By Löwdin's projections in our DFT code, Au's d orbitals hold 9.74 electrons, and dxy + dx²−y² − (dxz + dyz)/2 − dz² is −0.01, with z along the axis of Vzz. These counts move charge from anions to cations, so they compare only between sites with like neighbours, and to about 0.03 electron. A positive imbalance makes Vzz more positive, but uneven p orbitals, which aren't counted, often outweigh it.", "The gradient at Pt is what is left of large parts that cancel.", "The gradient at Au is less sure than the known error says. Those of linear gold(I) were 11 to 38% too small, and those of square-planar gold(III) up to 1.9 mm/s off, most of all where the measured one is near zero.", "The gradient at Ni1 and Ni2 is less sure than the known error says. In our repeats of gradients over 0.3 × 10²¹ V/m² that passed our other checks, our DFT code's and VASP's sizes differed by over a quarter at 17 of 48 sites of Ni, against 4% of the sites of most other elements.", "At Ni1, Ni2 and Pt, a coarser mesh of k-points may change the gradient by up to a quarter, or by 0.04 × 10²¹ V/m² where it is small.", "The remaining notes are on the crystal's structure and ground state.", "The magnetic order is undecided, since the lowest states are too close to rank with confidence."]}, "run_times": {"this_property": ["Our DFT code, r²SCAN single point with electric field gradients (8 atoms, 3,528 k-points, spin-polarised): 76 s on 16 vCPUs (Intel Xeon).", "Our DFT code, r²SCAN single point with electric field gradients on a coarser k-mesh as a check (8 atoms, 1,734 k-points, spin-polarised): 89 s on 4 vCPUs (Intel Xeon).", "Our DFT code, r²SCAN single point (8 atoms, 784 k-points, spin-polarised): 2.1 min on 4 vCPUs (AMD EPYC).", "Together these used 35 vCPU-minutes."]}}